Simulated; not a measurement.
{"formula": "SrAgIrF6", "space_group": "P-31c", "property": "vacancy", "of": {"defect": "F vacancy", "charge": 0}, "method": {"name": "r²SCAN supercell, relaxed in a fixed cell", "program": "dft", "known_error": "In 25 pure metals the vacancy's energy was 0.3 eV from the measured one on average and up to 1.1 eV off, and five vacancies other than O's in compounds with a gap were 0.2 to 1.1 eV too low; no alloy or metallic compound was checked, and of magnetic compounds only two oxides, whose O vacancies were 0.3 and 0.9 eV too high."}, "notes": ["Only the neutral defect was calculated, though in a crystal with a gap a charged one may cost less.", "The values leave out spin–orbit coupling.", "The remaining notes are on the crystal's structure and ground state.", "r²SCAN puts Cu's and Ag's filled d levels too high, so such a compound's gap is typically 1 to 2 eV too narrow, and can close.", "With spin–orbit coupling a gap in r²SCAN is usually too narrow, so it needn't be nearer the real one than the gap without."], "caution": "The crystal's structure or ground state is in some doubt; see the notes after the results.", "structure": {"cell": {"a": 6.322, "c": 7.324}, "sites": [["Ag", "2b", 0, 0, 0], ["Sr", "2c", "1/3", "2/3", 0.25], ["Ir", "2d", "2/3", "1/3", 0.25], ["F", "12i", 0.0542, 0.3839, 0.6206]], "relaxed_in": "r²SCAN", "starting_structure": "a calculated one from the Alexandria database"}, "values": {"formation_energy_with_its_atom_put_in_its_element_eV": null, "element_as": null, "change_of_net_moment_muB": null}, "ground_state": {"method": "r²SCAN", "program": "dft", "energy_above_hull_meV_per_atom": 76, "magnetic_order": "none"}, "notes_on_the_results": {"notes": ["Its energy isn't settled. Of the 75 atoms over 5.0 Å away, it moves 50 by more than the 0.5 Å that is allowed. The largest such move is F's 1.55 Å, so the supercell may be too small for it, or the crystal unstable. The crystal itself has a lower form, into which the defect lets it relax. With the atom put back, the supercell of 108 atoms relaxes to 16 meV per atom under the crystal, or 1.72 eV in all. There Ag has moved furthest, by 1.05 Å, and to within 0.1 Å the space group is P3. In a supercell of 108 atoms that repeats every 10.9 Å, the calculation gave 3.79 eV for the vacancy, against F₂ molecules. The vacancy is set against the supercell relaxed without it, which lies 1.72 eV under the undistorted crystal. The cell's net moment changed by 1.00 μB. A lone vacancy's energy in this crystal may be very different, so nothing here counts as a value. A learned potential (PET-OMat) finds the crystal itself ready to distort, as DFT does, so DFT started from the undistorted crystal. Other minima weren't looked for, and one may be lower.", "The remaining notes are on the crystal's structure and ground state.", "The crystal's relaxation moved far from the starting structure."]}, "run_times": {"this_property": ["The learned potential PET-OMat, relaxations of a supercell with a vacancy (107 atoms, 1 defect position): 3.0 min on 16 vCPUs (AMD EPYC).", "r²SCAN relaxation in a fixed cell, 3 runs (9 k-points): from 2.0 min (108 atoms, 12 steps) to 3.0 min (107 atoms, 16 steps) on 16 vCPUs (AMD EPYC), summing to 7.8 min.", "r²SCAN single point, 4 runs: from 76 s (107 atoms, 9 k-points, spin-polarised) to 2.6 min (107 atoms, 18 k-points, spin-polarised) on 16 vCPUs, summing to 7.5 min.", "r²SCAN single point, 2 runs (18 atoms): 19 s (108 k-points) and 35 s (54 k-points) on 4 vCPUs (Intel Xeon).", "Together these used 4.9 vCPU-hours.", "Its runs, timed or not, include those on the perfect crystal, but not any shared ones behind its element's energy."]}}